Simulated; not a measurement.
{"material": "amorphous SiO₂/largely crystalline HfO₂ with an oxide layer of 75% Gd and 25% Zr", "family": "dipole layers between amorphous silica and largely crystalline hafnia", "design": {"dopant": "Zr", "codopant": "Gd", "share": 75}, "added_cations_1e14_per_cm2": {"Gd": 5.44, "Zr": 1.81}, "method": "Learned potentials made this structure. NEP89 quenched the two films, and PET-MAD relaxed them, and then, with every mass set to 25 u, melted the middle of the stack at 5000 K, held it at 3200 K for 4.5 ps, cooled it to 1400 K in 9 ps and then to 100 K, and relaxed it. r²SCAN in VASP at 420 eV (PAW, Γ point, dipole correction) then relaxed it for up to 12 steps, towards 0.12 eV/Å. Atoms tagged 0 stayed where the potentials put them, and those tagged 2 moved as one body. A threshold shift is the vacuum step of a blank, which is the same stack with a layer of HfO₂, less this stack's. The learned potential is poor for open 4f shells, so it melted Y in place of Gd, and only the DFT relaxation tells the two apart. There Gd is trivalent, with its 4f electrons held in the core, so their levels are left out of the gap. Our DFT code has no PAW file of Eu, Gd or Yb with 4f in the core, so VASP calculated these cells. The undoped ones are our DFT code's.", "check_against_measurements": "This method missed its check: for six elements, differences between mean shifts were 0.32 V off, where 0.25 was allowed and predicting no change gives 0.44. That supports a large change's direction, and not its size. The other quantities are unchecked. Measured with Gd alone, in other stacks: about −0.35 V from a cap of unknown dose, though +0.11 V without the gate's silicon overlayer (Caraveo-Frescas et al., Applied Physics Letters, 2012). No measured shift was compared for Zr.", "limits": "There is no silicon channel, gate metal or fixed charge, and the layer was put at the interface by hand. The potentials have no explicit long-range electrostatics. PET-MAD's energies favour large dipoles more than r²SCAN's do, so it probably exaggerates differences between layers. The slab's free faces can set its gap. The melt's height is fixed by an assumed volume for each oxide, which the added thickness mostly repeats.", "note": "This is one small glass. Its step scatters from glass to glass by 0.6 to 1.2 V, depending on the layer, so only the mean of many is a prediction. A state's shares are of its weight inside VASP's PAW spheres, and another division would give other shares.", "zero_of_the_shifts": "The blank only adds HfO₂ to HfO₂, which should shift nothing, yet its vacuum step lies 0.26 ± 0.05 V from that of the stack with no layer, for an unknown cause. So the zero of these shifts is unsure by about that much, and those from the blank were mostly more negative than the measured ones. This layer's mean shift is negative from the blank and positive from the stack with no layer, so the calculation doesn't show which way it moves a threshold.", "threshold_shift_of_all_cells_V": {"mean": -0.244, "standard_error": 0.07, "cells": 128, "mean_from_the_stack_with_no_layer": 0.021}, "r2SCAN": {"vacuum_step_hafnia_less_silica_eV": -0.547, "slab_gap_eV": 4.328, "highest_filled_state_shares": {"O": 0.95, "Si": 0.0, "Hf": 0.05, "Gd": 0.0, "Zr": 0.0}, "lowest_empty_state_shares": {"O": 0.24, "Si": 0.03, "Hf": 0.23, "Gd": 0.3, "Zr": 0.2}, "threshold_shift_V": -1.294, "largest_force_left_eV_per_angstrom": 0.724, "dopants": {"Gd": {"effective_coordination_number": 5.23, "oxygen_bond_angstrom": 2.27, "share_of_its_oxygens_on_Si": 0.36, "share_of_its_oxygens_on_Hf": 0.48}, "Zr": {"effective_coordination_number": 4.62, "oxygen_bond_angstrom": 2.029, "share_of_its_oxygens_on_Si": 0.2, "share_of_its_oxygens_on_Hf": 0.6}}, "Si_O_Si_bridges": 44, "oxygens_on_one_Si": 8, "O_O_bonds": 0}, "structure_from_the_learned_potentials": {"cell_angstrom": [10.5, 10.5, 29.0], "elements": "O Si O Si O O Si Si O Si O Si O O O O Si O O O O Si Si O O O Si O O O O O Si O O O O Si O O O O Si O O Si Si Si O O O Si O O Si O O O O O O Si Si O O O O O Si Si Si Si O Hf O O Hf O O O Hf Hf O O O Hf O Hf O Hf O O Hf O O O O Hf O O O O O Hf Hf O O Hf Hf O O Hf Hf O Hf O O Hf O O O O O O O O Hf O Hf O Hf O O O O O O Hf O O O Hf Hf Hf O O O Gd O Gd O O Zr O O Gd Zr Gd Gd O O O Gd O O", "tags": "001110000111110001010111100110010101011101101011111100110110000000000011112222222112121111212222121111112121222222222121111222211122121211112111111111111111111111111", "positions_angstrom": [[10.264, 2.8, 5.316], [2.263, 7.018, 6.86], [5.719, 6.59, 14.369], [3.651, 10.29, 13.533], [3.733, 7.204, 11.001], [3.798, 2.827, 8.105], [10.419, 5.594, 7.356], [8.931, 3.667, 5.824], [3.517, 6.931, 5.857], [6.502, 6.424, 13.015], [4.919, 1.351, 9.956], [3.92, 2.564, 9.718], [7.43, 3.832, 10.564], [4.974, 9.327, 10.392], [2.628, 7.058, 8.441], [5.298, 7.05, 7.681], [6.586, 6.3, 8.273], [3.142, 0.382, 12.099], [7.691, 7.498, 8.338], [8.93, 6.858, 10.631], [1.378, 5.684, 6.677], [9.227, 7.254, 12.214], [4.8, 8.289, 11.586], [9.346, 2.424, 9.885], [0.66, 0.273, 10.818], [4.754, 1.205, 6.164], [3.985, 2.627, 6.501], [7.228, 0.202, 10.516], [0.182, 6.633, 12.596], [5.816, 10.239, 8.134], [1.142, 0.468, 5.946], [6.213, 7.594, 11.926], [9.658, 3.0, 8.386], [4.386, 8.937, 13.029], [2.437, 2.69, 5.952], [7.502, 5.792, 16.57], [10.167, 6.987, 8.132], [6.024, 4.609, 10.762], [4.652, 3.841, 10.403], [2.471, 2.256, 10.479], [7.506, 3.908, 5.038], [1.469, 8.322, 10.408], [5.833, 0.036, 9.749], [3.308, 9.922, 7.256], [4.433, 0.851, 14.451], [5.055, 7.336, 6.094], [0.602, 9.506, 9.79], [9.062, 7.589, 9.194], [6.181, 5.842, 9.746], [8.631, 2.551, 12.52], [9.527, 9.108, 9.619], [0.853, 5.286, 11.945], [1.452, 8.335, 6.352], [1.031, 9.946, 8.352], [2.423, 7.043, 10.062], [1.735, 4.558, 13.058], [5.306, 8.948, 5.87], [1.671, 5.708, 10.588], [6.008, 5.03, 12.317], [5.923, 6.235, 5.228], [10.247, 4.506, 8.538], [1.723, 9.815, 6.931], [6.281, 4.722, 5.799], [6.855, 5.044, 7.289], [4.933, 3.802, 5.871], [8.547, 2.899, 7.207], [9.44, 5.187, 6.134], [0.447, 2.175, 7.801], [0.943, 2.064, 6.231], [4.836, 10.209, 6.828], [1.86, 1.202, 11.587], [8.862, 3.395, 11.145], [3.989, 5.277, 20.271], [7.561, 9.244, 18.764], [0.545, 6.39, 23.898], [0.54, 8.832, 23.96], [9.294, 2.444, 23.537], [2.29, 6.439, 21.94], [4.04, 6.389, 23.897], [2.291, 1.192, 21.956], [2.29, 7.685, 23.529], [2.242, 6.656, 19.778], [7.402, 2.87, 15.669], [9.291, 9.164, 22.147], [0.569, 9.55, 16.323], [5.793, 2.444, 23.537], [4.066, 0.015, 20.262], [5.758, 1.428, 19.767], [5.524, 2.629, 17.938], [0.46, 9.342, 18.551], [5.788, 6.443, 21.939], [1.022, 1.525, 12.925], [0.544, 5.027, 22.422], [2.291, 3.91, 22.14], [7.542, 8.832, 23.962], [0.542, 3.589, 23.956], [7.497, 0.039, 20.327], [9.291, 7.688, 23.53], [4.033, 2.556, 20.006], [0.489, 7.832, 19.991], [4.008, 7.774, 19.829], [2.219, 5.251, 18.315], [2.369, 10.44, 18.328], [3.899, 3.957, 18.489], [4.042, 10.278, 22.438], [0.561, 0.032, 20.232], [9.294, 6.44, 21.943], [0.576, 3.91, 18.788], [7.543, 10.28, 22.44], [5.793, 3.914, 22.143], [7.543, 1.147, 23.915], [2.292, 2.442, 23.538], [0.542, 10.279, 22.438], [9.295, 3.91, 22.138], [7.545, 5.026, 22.419], [0.545, 1.145, 23.914], [4.04, 8.83, 23.958], [9.231, 1.49, 19.817], [4.043, 1.144, 23.913], [1.335, 6.537, 15.608], [5.824, 10.439, 18.3], [9.256, 0.7, 14.246], [0.542, 2.536, 20.239], [5.793, 9.168, 22.15], [7.545, 3.589, 23.952], [5.792, 1.196, 21.956], [5.791, 7.686, 23.529], [2.311, 9.768, 14.386], [4.098, 9.245, 18.48], [7.457, 2.518, 19.818], [4.041, 5.026, 22.421], [2.291, 9.165, 22.147], [7.564, 5.321, 20.104], [9.292, 1.191, 21.957], [6.014, 7.914, 18.207], [7.54, 6.392, 23.893], [2.032, 7.972, 18.048], [2.309, 1.352, 19.829], [9.206, 8.007, 18.079], [7.6, 7.835, 20.17], [4.041, 3.587, 23.954], [0.621, 0.522, 14.763], [9.293, 6.646, 19.789], [5.822, 6.565, 19.83], [4.063, 8.435, 16.512], [5.493, 5.286, 18.258], [9.471, 2.807, 18.227], [5.508, 6.571, 16.434], [10.061, 4.404, 11.453], [8.894, 0.286, 11.822], [9.68, 5.398, 18.151], [2.177, 2.727, 18.258], [2.14, 8.272, 15.979], [0.559, 2.304, 15.503], [8.145, 6.455, 13.179], [1.705, 4.36, 15.146], [9.059, 2.807, 14.624], [9.452, 6.411, 16.203], [7.574, 4.024, 18.05], [9.212, 8.819, 12.51], [9.904, 4.551, 15.127], [3.841, 4.006, 16.198], [5.257, 2.38, 15.781], [0.53, 5.294, 20.323], [9.2, 0.02, 18.396]]}, "structure_after_r2SCAN": {"cell_angstrom": [10.5, 10.5, 29.0], "elements": "O Si O Si O O Si Si O Si O Si O O O O Si O O O O Si Si O O O Si O O O O O Si O O O O Si O O O O Si O O Si Si Si O O O Si O O Si O O O O O O Si Si O O O O O Si Si Si Si O Hf O O Hf O O O Hf Hf O O O Hf O Hf O Hf O O Hf O O O O Hf O O O O O Hf Hf O O Hf Hf O O Hf Hf O Hf O O Hf O O O O O O O O Hf O Hf O Hf O O O O O O Hf O O O Hf Hf Hf O O O Gd O Gd O O Zr O O Gd Zr Gd Gd O O O Gd O O", "tags": "001110000111110001010111100110010101011101101011111100110110000000000011112222222112121111212222121111112121222222222121111222211122121211112111111111111111111111111", "positions_angstrom": [[10.264, 2.8, 5.316], [2.263, 7.018, 6.86], [5.705, 6.858, 14.155], [3.264, 10.005, 13.344], [3.706, 6.999, 10.92], [3.798, 2.827, 8.105], [10.419, 5.594, 7.356], [8.931, 3.667, 5.824], [3.517, 6.931, 5.857], [6.519, 6.561, 12.865], [4.768, 1.298, 9.968], [3.841, 2.568, 9.724], [7.34, 3.766, 10.438], [4.725, 9.241, 10.238], [2.628, 7.058, 8.441], [5.298, 7.05, 7.681], [6.586, 6.3, 8.273], [2.936, 0.254, 11.932], [7.691, 7.498, 8.338], [8.933, 6.849, 10.608], [1.378, 5.684, 6.677], [9.334, 7.266, 12.156], [4.693, 8.187, 11.434], [9.279, 2.363, 9.837], [0.578, 0.298, 10.698], [4.754, 1.205, 6.164], [3.985, 2.627, 6.501], [7.009, 0.055, 10.55], [0.2, 6.49, 12.53], [5.816, 10.239, 8.134], [1.142, 0.468, 5.946], [6.204, 7.67, 11.718], [9.658, 3.0, 8.386], [4.131, 8.746, 12.847], [2.437, 2.69, 5.952], [6.868, 5.283, 16.075], [10.167, 6.987, 8.132], [5.984, 4.593, 10.725], [4.601, 3.814, 10.449], [2.379, 2.304, 10.466], [7.506, 3.908, 5.038], [1.448, 8.281, 10.406], [5.65, -0.029, 9.738], [3.308, 9.922, 7.256], [3.954, 0.51, 14.364], [5.055, 7.336, 6.094], [0.595, 9.474, 9.773], [9.058, 7.589, 9.178], [6.138, 5.826, 9.719], [8.435, 2.446, 12.4], [9.508, 9.108, 9.586], [0.781, 5.133, 11.826], [1.452, 8.335, 6.352], [1.031, 9.946, 8.352], [2.357, 6.964, 10.033], [1.67, 4.31, 12.854], [5.306, 8.948, 5.87], [1.557, 5.633, 10.47], [6.106, 5.096, 12.256], [5.923, 6.235, 5.228], [10.247, 4.506, 8.538], [1.723, 9.815, 6.931], [6.281, 4.722, 5.799], [6.855, 5.044, 7.289], [4.933, 3.802, 5.871], [8.547, 2.899, 7.207], [9.44, 5.187, 6.134], [0.447, 2.175, 7.801], [0.943, 2.064, 6.231], [4.836, 10.209, 6.828], [1.72, 1.213, 11.514], [8.739, 3.324, 11.084], [3.293, 4.882, 19.779], [6.925, 8.862, 18.243], [-0.101, 5.988, 23.365], [-0.106, 8.429, 23.426], [8.648, 2.042, 23.004], [1.644, 6.037, 21.406], [3.394, 5.986, 23.363], [1.645, 0.789, 21.422], [1.644, 7.283, 22.995], [1.596, 6.265, 19.266], [6.916, 2.525, 15.412], [8.645, 8.762, 21.613], [-0.022, 9.187, 15.888], [5.147, 2.041, 23.004], [3.435, -0.389, 19.746], [5.133, 1.02, 19.286], [4.88, 2.268, 17.551], [-0.174, 8.943, 18.074], [5.142, 6.041, 21.406], [0.844, 1.46, 12.848], [-0.102, 4.624, 21.888], [1.645, 3.507, 21.607], [6.896, 8.43, 23.428], [-0.104, 3.186, 23.423], [6.858, -0.375, 19.809], [8.645, 7.285, 22.997], [3.405, 2.153, 19.571], [-0.157, 7.433, 19.489], [3.379, 7.364, 19.317], [1.595, 4.87, 17.784], [1.761, 10.067, 17.811], [3.306, 3.612, 18.123], [3.396, 9.876, 21.904], [-0.064, -0.359, 19.712], [8.648, 6.037, 21.409], [-0.044, 3.515, 18.277], [6.897, 9.877, 21.907], [5.147, 3.512, 21.609], [6.897, 0.744, 23.381], [1.646, 2.039, 23.004], [-0.104, 9.876, 21.905], [8.649, 3.507, 21.605], [6.899, 4.624, 21.886], [-0.101, 0.742, 23.381], [3.394, 8.428, 23.425], [8.619, 1.082, 19.305], [3.397, 0.742, 23.38], [0.765, 6.186, 15.221], [5.194, 10.053, 17.806], [8.897, 0.455, 13.959], [-0.066, 2.132, 19.702], [5.147, 8.766, 21.617], [6.899, 3.186, 23.419], [5.146, 0.793, 21.422], [5.145, 7.284, 22.995], [1.85, 9.457, 14.012], [3.486, 8.857, 17.996], [6.845, 2.084, 19.358], [3.395, 4.623, 21.888], [1.645, 8.762, 21.614], [6.958, 4.949, 19.658], [8.646, 0.788, 21.423], [5.378, 7.53, 17.719], [6.894, 5.989, 23.359], [1.413, 7.604, 17.6], [1.694, 0.969, 19.31], [8.57, 7.623, 17.586], [6.971, 7.452, 19.647], [3.395, 3.185, 23.42], [0.232, 0.232, 14.519], [8.661, 6.256, 19.298], [5.221, 6.236, 19.352], [3.454, 8.036, 16.056], [4.932, 4.894, 17.903], [8.876, 2.385, 17.723], [4.837, 6.104, 15.972], [9.919, 4.347, 11.373], [8.814, 0.224, 11.615], [9.035, 5.003, 17.695], [1.621, 2.38, 17.77], [1.552, 7.905, 15.544], [0.11, 1.956, 15.371], [8.153, 6.638, 13.157], [1.289, 4.053, 14.949], [8.654, 2.473, 14.527], [8.767, 6.134, 15.72], [6.991, 3.657, 17.661], [9.527, 8.822, 12.417], [9.469, 4.231, 14.805], [3.471, 3.95, 15.796], [4.782, 2.172, 15.401], [-0.088, 4.891, 19.803], [8.572, -0.38, 17.896]]}, "run_times": ["melt and quench of 2 cells with the learned potential PET-MAD, 64 runs (165 atoms): 2,067 to 12,737 s each on 4 vCPUs (AMD EPYC, Intel Xeon).", "r²SCAN relaxation in VASP, 128 runs (165 atoms): 1,001 to 4,158 s each on 16 vCPUs (AMD EPYC, Intel Xeon).", "HSE06 single point in VASP, 4 runs (165 atoms): 1,374 to 1,859 s each on 16 vCPUs (AMD EPYC, Intel Xeon)."]}